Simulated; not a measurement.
{"formula": "La2PdAl6Si4", "space_group": "R-3m", "property": "relaxed structure and formation energy", "method": {"name": "r²SCAN", "program": "dft", "known_error": "On alloys and other crystals with few anions or none in our tests, it missed measured formation enthalpies by 0.05 eV per atom and volumes by 1.5% on average. Its competing phases and elements may have used one too. Put on one zero, their energies agreed within 0.13 meV per atom in nine of ten, but about one magnetic run in fifty ended in another state."}, "notes": ["A learned potential took the relaxation's first steps, and DFT finished it. No distortion of lower symmetry was looked for, except any that an order of spins or orbitals brings, so the crystal may be unstable against one.", "The hull is built from a list of measured and predicted phases of these elements, in the same method. Most of those were relaxed by a learned potential and then loosely by DFT, which in a few left the potential's cell as it was.", "In our tests the cohesive energies of 22 transition metals missed by 0.4 eV per atom on average, and a compound carries its elements' errors in proportion.", "The states at the Fermi level are averaged over about 0.1 eV.", "A label such as Al1 counts that element's sites, in the structure's order.", "The formation energy is relative to double hcp La, fcc Pd (ferromagnetic in r²SCAN, unlike the real metal; the moments lower that metal by about 10 meV per Pd atom), fcc Al and diamond Si.", "Our list of phases has no other structure of this formula, so none was compared."], "values": {"formation_energy_eV_per_atom": -0.526, "energy_above_hull_meV_per_atom": 0, "cohesive_energy_eV_per_atom": 4.54, "band_gap_eV": 0.0, "states_at_fermi_level_per_eV_per_atom": 0.25, "unenhanced_sommerfeld_coefficient_mJ_per_K2_per_mol_of_atoms": 0.59, "density_g_per_cm3": 4.06, "volume_Å3_per_atom": 20.71, "magnetic_order": "none", "dimensions_of_bonding": 3, "is_polar": false, "nearest_neighbours_Å": {"Al–Si": 2.51, "Pd–Al": 2.53, "La–Si": 3.07}, "neighbours": {"La": "6 Si (3 at 3.07 and 3 at 3.12 Å) and 6 Al (3 at 3.59 and 3 at 3.65 Å)", "Pd": "8 Al at 2.53 Å [cube]", "Al1": "1 Pd at 2.53 Å, 3 Si at 2.57 Å and 3 Al at 3.00 Å", "Al2": "4 Si (3 at 2.51 and 1 at 2.53 Å), 3 Al at 3.06 Å and 3 La at 3.59 Å", "Al3": "3 Pd at 2.53 Å, 1 Si at 2.63 Å and 6 Al (3 at 2.85 and 3 at 3.00 Å)", "Si1": "4 Al (3 at 2.51 and 1 at 2.53 Å) and 3 La at 3.12 Å", "Si2": "4 Al (3 at 2.57 and 1 at 2.63 Å) and 3 La at 3.07 Å"}, "lowest_mixture_of_other_formulas": [{"formula": "LaAl2Si2", "space_group": "P-3m1", "share_of_atoms": 0.577, "formation_energy_eV_per_atom": -0.459, "structure_is_from": "the Materials Project"}, {"formula": "LaPd2Al8", "space_group": "C2/m", "share_of_atoms": 0.211, "formation_energy_eV_per_atom": -0.589, "structure_is_by_analogy": true}, {"formula": "LaPd2Al4Si", "space_group": "P4/nmm", "share_of_atoms": 0.154, "formation_energy_eV_per_atom": -0.794, "structure_is_by_analogy": true}, {"formula": "Si", "share_of_atoms": 0.058}], "energy_above_that_mixture_meV_per_atom": -14}, "structure": {"cell": {"a": 4.192, "c": 53.072}, "sites": [["La", "6c", 0, 0, 0.4326], ["Pd", "3a", 0, 0, 0], ["Al", "6c", 0, 0, 0.0477], ["Al", "6c", 0, 0, 0.1842], ["Al", "6c", 0, 0, 0.3192], ["Si", "6c", 0, 0, 0.1365], ["Si", "6c", 0, 0, 0.2696]], "relaxed_in": "r²SCAN", "before_relaxation": {"source": "a guess, made by putting other elements into another crystal's structure, and relaxing or resizing it with learned potentials", "space_group": "R-3m", "cell": {"a": 4.203, "c": 52.952}, "sites": [["La", "6c", 0, 0, 0.4324], ["Pd", "3a", 0, 0, 0], ["Al", "6c", 0, 0, 0.0479], ["Al", "6c", 0, 0, 0.1847], ["Al", "6c", 0, 0, 0.319], ["Si", "6c", 0, 0, 0.1365], ["Si", "6c", 0, 0, 0.27]]}}, "notes_on_the_results": {"notes": ["The relaxed crystal is itself among the listed phases, one built by analogy with a form of Gd₂AuAl₆Si₄.", "No moments survive from a start with parallel spins."]}, "run_times": {"relaxation_and_ground_state": ["The learned potential PET-MAD, first guess at the structure, which DFT may not use (13 atoms): 15 s on 4 vCPUs (AMD EPYC).", "r²SCAN single point, 4 runs (13 atoms): from 9 s (169 k-points, light settings) to 15 s (361 k-points) on 4 vCPUs (AMD EPYC), summing to 48 s.", "r²SCAN relaxation (13 atoms, 169 k-points, 5 steps): 15 s on 16 vCPUs (AMD EPYC).", "r²SCAN single point with band energies (13 atoms, 196 k-points, bands at 111 k-points): 12 s on 16 vCPUs (AMD EPYC).", "Together these used 11 vCPU-minutes."]}}